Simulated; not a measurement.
{"formula": "Ir4AlB3", "space_group": "Pmmm", "property": "relaxed structure and formation energy", "method": {"name": "r²SCAN", "program": "our DFT code", "known_error": "On alloys and other crystals with few anions or none in our tests, it missed measured formation enthalpies by 0.05 eV per atom and volumes by 1.5% on average. Its competing phases and elements may have used any of our builds. Put on one zero, their energies agreed within 0.13 meV per atom in nine of ten, but about one magnetic run in fifty ended in another state."}, "notes": ["A learned potential took the relaxation's first steps, and DFT finished it. No distortion of lower symmetry was looked for, except any that an order of spins or orbitals brings, so the crystal may be unstable against one.", "The values with spin–orbit coupling rest on a further run, with no atom moved. All the others leave it out. In our tests on six compounds, our DFT code and VASP differed by 0.01 eV per atom on average in the coupling's effect on the formation energy.", "The hull is built from a list of measured and predicted phases of these elements, in the same method. Most of those were relaxed by a learned potential and then loosely by DFT, which in a few left the potential's cell as it was.", "In our tests the cohesive energies of 22 transition metals missed by 0.4 eV per atom on average, and a compound carries its elements' errors in proportion.", "The states at the Fermi level are averaged over about 0.1 eV.", "A label such as Ir1 counts that element's sites, in the structure's order.", "The formation energy is relative to fcc Ir, fcc Al and α-rhombohedral B.", "Our list of phases has no other structure of this formula, so none was compared."], "values": {"formation_energy_eV_per_atom": -0.387, "energy_above_hull_meV_per_atom": 68, "cohesive_energy_eV_per_atom": 6.72, "band_gap_eV": 0.0, "states_at_fermi_level_per_eV_per_atom": 0.2, "unenhanced_sommerfeld_coefficient_mJ_per_K2_per_mol_of_atoms": 0.47, "density_g_per_cm3": 15.02, "volume_Å3_per_atom": 11.45, "magnetic_order": "none", "formation_energy_with_spin_orbit_eV_per_atom": -0.363, "band_gap_with_spin_orbit_eV": 0.0, "states_at_fermi_level_with_spin_orbit_per_eV_per_atom": 0.21, "dimensions_of_bonding": 3, "is_polar": false, "nearest_neighbours_Å": {"Ir–B": 2.11, "Ir–Al": 2.71}, "neighbours": {"Ir1": "4 B (2 at 2.11 and 2 at 2.12 Å) and 8 Ir at 2.79 to 2.96 Å", "Ir2 and Ir4": "4 B at 2.21 to 2.23 Å, 4 Al at 2.71 to 2.73 Å and 6 Ir at 2.79 to 3.01 Å", "Ir3": "6 B (2 at 2.20 and 4 at 2.24 Å) and 8 Ir at 2.79 to 3.01 Å [IrB₆ trigonal prism]", "Al1 and Al2": "8 Ir at 2.71 to 2.73 Å, 4 Al at 2.79 to 2.83 Å and 2 B at 2.84 to 2.85 Å", "B1 and B3": "6 Ir at 2.12 to 2.23 Å and 1 Al at 2.84 to 2.85 Å", "B2": "6 Ir (2 at 2.11 and 4 at 2.24 Å)"}, "lowest_mixture_of_other_formulas": [{"formula": "IrB", "space_group": "Cmcm", "share_of_atoms": 0.75, "formation_energy_eV_per_atom": -0.26, "structure_is_by_analogy": true}, {"formula": "IrAl", "space_group": "Pm-3m", "share_of_atoms": 0.25, "formation_energy_eV_per_atom": -1.037, "structure_is_from": "the Materials Project"}], "energy_above_that_mixture_meV_per_atom": 68}, "structure": {"cell": {"a": 2.793, "b": 2.833, "c": 23.148}, "sites": [["Ir", "2q", 0, 0, 0.3079], ["Ir", "2r", 0, 0.5, 0.4203], ["Ir", "2s", 0.5, 0, 0.196], ["Ir", "2t", 0.5, 0.5, 0.0811], ["Al", "1a", 0, 0, 0], ["Al", "1d", 0.5, 0, 0.5], ["B", "2q", 0, 0, 0.1227], ["B", "2r", 0, 0.5, 0.2402], ["B", "2s", 0.5, 0, 0.3767]], "relaxed_in": "r²SCAN", "before_relaxation": {"source": "a calculated one from the Open Quantum Materials Database", "space_group": "Pmmm", "cell": {"a": 2.806, "b": 2.848, "c": 23.323}, "sites": [["Ir", "2q", 0, 0, 0.3077], ["Ir", "2r", 0, 0.5, 0.4203], ["Ir", "2s", 0.5, 0, 0.1956], ["Ir", "2t", 0.5, 0.5, 0.0808], ["Al", "1a", 0, 0, 0], ["Al", "1d", 0.5, 0, 0.5], ["B", "2q", 0, 0, 0.1224], ["B", "2r", 0, 0.5, 0.2398], ["B", "2s", 0.5, 0, 0.3767]]}}, "notes_on_the_results": {"notes": ["No lower state came from starting with parallel spins.", "Its electrons could fill whole bands, but these overlap the next by at least 1.98 eV."]}, "run_times": {"relaxation_and_ground_state": ["The learned potential PET-MAD, first guess at the structure, which DFT may not use (16 atoms): 9 s on 4 vCPUs (AMD EPYC).", "Our DFT code, r²SCAN single point, 4 runs (16 atoms): from 11 s (162 k-points, light settings) to 19 s (162 k-points, spin-polarised, light settings) on 4 vCPUs (AMD EPYC), summing to 61 s.", "Our DFT code, r²SCAN single point (16 atoms, 540 k-points): 12 s on 16 vCPUs (AMD EPYC).", "Our DFT code, r²SCAN relaxation (16 atoms, 200 k-points, 5 steps): 13 s on 16 vCPUs (AMD EPYC).", "Our DFT code, r²SCAN single point with band energies (16 atoms, 242 k-points, bands at 248 k-points): 17 s on 16 vCPUs (AMD EPYC).", "Our DFT code, r²SCAN single point with density of states (16 atoms, 126 k-points, 1,008-point k-mesh for the density of states): 15 s on 16 vCPUs (AMD EPYC).", "Our DFT code, r²SCAN+SOC single point with density of states (16 atoms, 126 k-points, 1,008-point k-mesh for the density of states): 43 s on 16 vCPUs (AMD EPYC).", "Together these used 31 vCPU-minutes."]}}